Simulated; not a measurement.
{"formula": "TlMo3Se3", "space_group": "P6_3/m", "property": "electric field gradients and quadrupole couplings", "method": {"name": "r²SCAN", "program": "dft", "known_error": "These runs use's own PAW data, which differ from the ground state's."}, "notes": ["The gradients are for atoms at rest. Vzz is the tensor's principal value of largest size. A coupling is the size of eQVzz/h, for the isotope's tabulated quadrupole moment Q (Stone, IAEA, INDC(NDS)-0833, 2021).", "Spin–orbit coupling is left out, which can move the gradients at and beside Tl. In our tests it moved some heavy elements' by next to nothing, and Bi's in Bi₂Se₃ by over half.", "We haven't compared a gradient at Tl with measurement, so the known error doesn't cover it."], "caution": "Some of these results are doubtful; see the notes after them.", "values": {"sites": {"Tl": {"Vzz_1e21_V_per_m2": 3.26, "asymmetry": 0.0}, "Mo": {"Vzz_1e21_V_per_m2": -6.49, "asymmetry": 0.79, "Vzz_axis": "along c", "isotope": "95Mo", "quadrupole_coupling_size_MHz": 3.45, "highest_NQR_line_MHz": 0.945}, "Se": {"Vzz_1e21_V_per_m2": -7.96, "asymmetry": 0.74}}}, "structure": {"cell": {"a": 9.14, "c": 4.492}, "sites": [["Tl", "2c", "1/3", "2/3", 0.25], ["Mo", "6h", 0.0313, 0.1799, 0.25], ["Se", "6h", 0.3598, 0.2957, 0.25]], "relaxed_in": "r²SCAN", "starting_structure": "a calculated one from the Materials Project"}, "ground_state": {"method": "r²SCAN", "program": "dft", "energy_above_hull_meV_per_atom": 0, "magnetic_order": "none"}, "notes_on_the_results": {"notes": ["By Löwdin's projections in the DFT code, Mo's d orbitals hold 5.21 electrons, and dxy + dx²−y² − (dxz + dyz)/2 − dz² is 0.00, with z along the axis of Vzz. These counts move charge from anions to cations, so they compare only between sites with like neighbours, and to about 0.03 electron. A positive imbalance makes Vzz more positive, but uneven p orbitals, which aren't counted, often outweigh it.", "At Tl and Se, a coarser mesh of k-points may change the gradient by up to a quarter, or by 0.04 × 10²¹ V/m² where it is small.", "The remaining notes are on the crystal's structure and ground state.", "The ground state's bands, in r²SCAN, touch or overlap only slightly, and that functional can close a real gap."]}, "run_times": {"this_property": ["r²SCAN single point with electric field gradients (14 atoms, 686 k-points): 2.2 min on 4 vCPUs (Intel Xeon).", "r²SCAN single point with electric field gradients on a coarser k-mesh as a check (14 atoms, 396 k-points): 2.0 min on 4 vCPUs (Intel Xeon).", "r²SCAN single point (14 atoms, 144 k-points): 14 s on 4 vCPUs (AMD EPYC).", "Together these used 18 vCPU-minutes."]}}